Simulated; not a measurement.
{"film": "amorphous InGaZnO₄", "defect": "one added H", "method": "Plane-wave PAW DFT in VASP 6.6.1, with the potentials In_d, Ga_d_GW, Zn, O and H, at 450 eV, in a periodic amorphous cell of about 72 metal atoms, made self-consistent at the one k-point (¼, ¼, ¼). Each run begins with a rough one in PBEsol, which in a charged cell gives a BRMIX warning, as it starts from neutral atoms. Every run is a single point at a structure that r²SCAN relaxed in our DFT code, in a cell that a learned potential had quenched. A defect's structure is a minimum from a search about one site. It needn't be the lowest there, nor its charge the stable one. The cell has one defect for about 100 O, and a uniform background cancels any charge. Its O are matched to the perfect film's by the least movement, which also names any vacant site, and a distance from the defect is from the nearest of that site and its H. r²SCAN and LAK are meta-GGAs, and HSE06 is a screened hybrid. A shift is a core electron's binding energy, as XPS sees it, less its element's mean in the perfect cell. An initial-state shift has no hole, and is that of the depth of r²SCAN's 1s level, for the metals too. A shift with the hole comes from the cost in total energy of taking an electron from one atom's O 1s, In 3d, Ga 2p or Zn 2p shell and out of the cell, while the valence electrons relax, without spin, and the atoms and the other core electrons are held. That cost less the 1s level's depth is set against its mean over eight O, or two atoms of that metal, drawn at random from the perfect cell, and the difference is added to the initial-state shift. A defect's cell is aligned with the perfect one on the levels of the half of the atoms that lie furthest from the defect. The atoms described are any hydroxyl's O, the nearest metal to any H on metal and, where electrons are trapped, the nearby metal or pair of metals whose spheres gain most s electrons in r²SCAN. Beside an H, those must also match the metals that hold the electrons in our DFT code. If that leaves no O or no metal, the most changed one is added, which is that within 4 Å whose 1s level the defect moves most, up or down. In, Ga and Zn count as bonded to O within 2.65, 2.35 and 2.5 Å, and to H within 2.45, 2.2 and 2.25, and H to O within 1.3.", "film's_making": "The film is modelled by 8 cubic, periodic and stoichiometric cells of 168 atoms, with no surface and no hydrogen of their own. A learned potential cooled each from a melt, at 10 K/ps from 1,900 to 700 K, at no pressure. r²SCAN relaxed the cells to zero pressure, though a cube keeps a shear stress of about 1 GPa, and aged them: it put a vacancy (neutral, and +2) or a proton at each O, or a hydride beside each metal atom, relaxed, undid that and relaxed again, and kept any form that was over 0.04 eV lower with no O–O or metal–metal bond. A wider search can still find lower ones. A sputtered or ALD film isn't made so, and its structure may differ.", "known_errors": "An initial-state shift can have the wrong sign beside a defect: in our first 450 or so defects, r²SCAN's hole added 0.4 to 1.0 eV at a hydroxyl, and took 0.3 to 1.0 eV from a metal with trapped electrons, 0.2 ± 0.1 from a hydride's metal and 0.1 ± 0.2 from an O beside a vacancy. Beside a charged defect that was alone, with no free carriers, the shifts would be roughly 0.2 eV higher for each positive charge and lower for each negative one, which can be 100% of them, and that isn't added. The few drawn atoms leave the zero of the shifts with a hole unsure by about 0.04 eV, or 8% of a shift of 0.5 eV. In five defects' cells, a cutoff of 600 eV or four k-points moved r²SCAN's shifts by at most 0.01 eV, or 2% of their mean size. Between gases, such shifts were within about 5% of those of PySCF with all electrons, though each metal had only two or three gases. No larger cell was tried, and no second code has repeated a film.", "lab_check": "Against hydroxyls' measured O 1s shifts in eight crystalline hydroxides and oxyhydroxides, r²SCAN's were 14% (0.16 eV) off on average, mostly too small, which passes our bar of 25%. LAK's and HSE06's were 12% off. In amorphous InGaZnO₄, ZnGa₂O₄ and ZnAl₂O₄, seven separations of O 1s from a metal's line, less the same in that metal's own oxide, were 92% (0.23 eV) off in r²SCAN, which misses that bar, though the sources themselves scatter by 0.1 to 0.3 eV. The shifts of metal–metal bonds in GaSe and InSe had the right sign and were 33% too small, but are too few for a test. No shift at a vacancy or a hydride was checked.", "series": "XPS shifts: added H atoms in amorphous InGaZnO₄", "cell": {"name": "cell 4, site 106, from a later search", "atoms_with_no_defect": "In24 Ga24 Zn24 O96", "side_Å": 12.96, "film's_density_g/cm³": 5.84}, "charge": "−1", "hydrogen_is": "H on metal", "atoms_within_4_Å_of_the_defect_or_described_below,_by_their_numbers_in_this_cell,_xyz_in_Å": "H 168: 0.00 0.00 0.00; Ga 34: 0.64 1.04 1.14; Zn 63: -0.31 -0.34 -1.66; O 106: 1.47 -0.58 1.95; O 165: 0.61 2.51 -0.05; Zn 60: 0.02 -1.91 1.87; O 129: -2.08 -1.29 -1.23; O 103: -0.07 -2.83 0.06; O 113: -0.78 1.59 2.29; O 94: -0.88 1.38 -2.49; O 111: 1.27 -0.85 -2.62; O 81: -1.79 -1.36 2.15; Ga 38: 0.19 2.71 -1.81; Ga 36: -2.25 0.42 2.42; Zn 67: 3.07 -1.28 1.09; Zn 71: -3.54 -0.32 -0.18; O 90: -3.26 1.07 1.03; O 147: 1.75 2.06 2.35; O 108: 2.69 -2.31 -0.53; Ga 43: -1.67 -3.11 -0.77", "about_this_form": ["This form came from a search for H on metal, which usually isn't the lowest at this charge: in r²SCAN a hydroxyl beside a metal–metal bond is often lower.", "The film doesn't go back once this defect is undone, so its changes include a lasting rearrangement."], "atoms": [{"line": "O 1s of atom 165", "is": "the most changed O within 4 Å", "neighbours_(and_how_many_O_each_metal_has)": "Ga at 1.82 Å (4 O), Ga at 1.89 Å (4 O), In at 2.12 Å (6 O)", "from_the_defect_Å": 2.58, "in_the_perfect_film": "Ga at 1.81 Å (4 O), Ga at 1.82 Å (4 O), In at 2.15 Å (6 O)", "moved_from_there_Å": 0.25, "initial-state_shift_in_r²SCAN_eV": -0.34, "of_which_the_change_from_the_perfect_film_eV": -0.43, "shift_with_the_hole_eV": {"r²SCAN": -0.14, "LAK": -0.13, "HSE06": -0.14}}, {"line": "Ga 2p of atom 34", "is": "the nearest metal to an H on metal", "neighbours": "O at 1.89, 1.91, 1.94 and 1.99 Å; H at 1.67 Å; nearest metal Ga at 2.88 Å", "from_the_defect_Å": 1.67, "in_the_perfect_film": "O at 1.81, 1.81, 1.86 and 1.87 Å; nearest metal Ga at 2.85 Å", "moved_from_there_Å": 0.34, "initial-state_shift_in_r²SCAN_eV": 0.16, "of_which_the_change_from_the_perfect_film_eV": 0.0, "shift_with_the_hole_eV": {"r²SCAN": -0.02, "LAK": -0.03, "HSE06": 0.0}}], "other_atoms_within_4_Å": {"columns": "the atom (and its neighbours), its distance from the defect in Å, its initial-state shift in r²SCAN, and the change in that from the perfect film, in eV", "rows": ["Zn 63 (3 O and 1 H, was 4 O) 1.72 0.28 0.15", "O 106 (InGaZn2, was GaZn3) 2.51 0.28 -0.43", "Zn 60 (4 O) 2.67 0.31 -0.06", "O 129 (InGaZn2) 2.74 0.47 -0.08", "O 103 (Ga2Zn) 2.83 0.44 0.03", "O 113 (Ga3) 2.90 0.09 -0.36", "O 94 (InGaZn) 2.98 -0.07 -0.06", "O 111 (InGaZn) 3.04 -0.57 -0.08", "O 81 (GaZn2) 3.11 0.04 -0.10", "Ga 38 (4 O) 3.26 -0.17 -0.07", "Ga 36 (4 O) 3.34 -0.16 -0.11", "Zn 67 (4 O) 3.50 0.18 -0.33", "Zn 71 (4 O) 3.56 -0.09 0.07", "O 90 (GaZn2) 3.58 -0.22 -0.04", "O 147 (In2Ga2) 3.59 -0.22 -0.36", "O 108 (InGa2Zn) 3.59 0.41 0.12", "Ga 43 (4 O) 3.61 0.12 -0.16"]}, "initial-state_shifts_in_r²SCAN_of_the_cell's_96_O": {"mean_change_from_the_perfect_film_of_the_11_within_4_Å_eV": -0.16, "greatest_eV": {"here": 0.78, "at_the_same_sites_in_the_perfect_film": 1.13}, "number_over_+0.8_eV": {"here": 0, "at_the_same_sites_in_the_perfect_film": 1}}, "rough_addition_to_the_shifts_beside_the_defect_if_it_were_alone,_with_no_background_or_free_carriers,_as_a_point_charge_in_the_film's_calculated_static_permittivity_eV": -0.2, "mean_seconds_for_one_hole_on_16_vCPUs,_with_the_last_two_starting_from_r²SCAN's_orbitals": {"the start in PBEsol": 312, "r²SCAN": 624, "LAK": 732, "HSE06": 3090}, "run_times": ["r²SCAN ground state, with core levels and field gradients, in VASP, 2 runs (168 to 169 atoms): 476 to 1,881 s each on 16 vCPUs (Intel Xeon).", "single points with a core hole in r²SCAN, then LAK, then HSE06, in VASP, 2 runs (169 atoms): 4,526 to 4,993 s each on 16 vCPUs (AMD EPYC, Intel Xeon).", "LAK ground state, with core levels and field gradients, in VASP (169 atoms): 825 s on 16 vCPUs (Intel Xeon).", "HSE06 ground state, with core levels and field gradients, in VASP (169 atoms): 3,427 s on 16 vCPUs (Intel Xeon)."]}